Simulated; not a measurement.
{"formula": "NaInF4", "space_group": "P3_1", "property": "band gap under pressure", "method": {"name": "r²SCAN, from cells of slightly less and more volume with the shape and atoms relaxed, at 0 K", "program": "dft", "known_error": "In our tests of r²SCAN on nine mostly stiff crystals without moments, the gap's dE/d ln V was on average 1.0 eV from the measured one and its dE/dP 7 meV per GPa, though a soft crystal's error per GPa can be many times that."}, "notes": ["The remaining notes are on the crystal's structure and ground state.", "The gap of a halide in r²SCAN is typically 25 to 35% too narrow, by our tests."], "structure": {"cell": {"a": 7.603, "c": 9.371}, "sites": [["Na", "3a", 0.0058, 0.1721, 0], ["Na", "3a", 0.1644, 0.5001, 0.6971], ["In", "3a", 0.0329, 0.6914, 0.0235], ["In", "3a", 0.5017, 0.1518, 0.0297], ["F", "3a", 0.0087, 0.2315, 0.2464], ["F", "3a", 0.1511, 0.4717, 0.451], ["F", "3a", 0.1688, 0.5305, 0.9433], ["F", "3a", 0.1783, 0.0392, 0.4139], ["F", "3a", 0.3353, 0.2553, 0.1465], ["F", "3a", 0.3657, 0.3598, 0.5958], ["F", "3a", 0.5211, 0.3941, 0.9068], ["F", "3a", 0.5774, 0.1923, 0.7183]], "relaxed_in": "r²SCAN", "starting_structure": "a calculated one from the Materials Cloud three-dimensional crystals database, as copied in the data set Massive Atomic Diversity"}, "values": {"gap_slope_with_pressure_meV_per_GPa": 22.3, "gap_slope_with_log_volume_eV": -1.27, "least_direct_gap_slope_with_log_volume_eV": -1.27, "hydrostatic_bulk_modulus_GPa": 57.1}, "ground_state": {"method": "r²SCAN", "program": "dft", "energy_above_hull_meV_per_atom": 0, "band_gap_eV": 5.15, "magnetic_order": "none"}, "notes_on_the_results": {"notes": ["With 2% less and more volume (steps of 0.02 in ln V), and the shape and atoms relaxed, the pressure changes by +1.18 and −1.10 GPa, which is a bulk modulus of 57.1 GPa. Each 1% of volume changes a by 0.33% and c by 0.34%.", "The r²SCAN gap changes by +24 meV when squeezed and by −26 meV when stretched, so dE/d ln V is −1.27 eV and dE/dP is 22.3 meV per GPa.", "The gap stays direct, so the least direct gap has nearly the same slope."]}, "run_times": {"this_property": ["r²SCAN relaxation in a fixed cell, 5 runs (36 atoms, 81 k-points): from 16 s (1 step) to 43 s (4 steps) on 16 vCPUs (AMD EPYC), summing to 2.2 min.", "r²SCAN single point with band energies, 3 runs (36 atoms, 18 k-points): from 6 s (bands at 14 k-points) to 11 s (bands at 16 k-points) on 16 vCPUs (AMD EPYC), summing to 25 s.", "Together these used 42 vCPU-minutes."]}}